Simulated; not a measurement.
{"series": "A radical breaks one of a surface atom's bonds (the etchant: H; the surface: Si(100)-(2×1), with one F on each dimer atom; the site: 1; the atom's end groups: F; the atom's bonds to the solid: 3; the atom that the radical attacks: the reacting one; the kind of bond: one to the solid)", "what_changes": "the bond", "about": "These values are gathered from the members' own records, and the series may have further members that aren't given here. A pair of members is compared in the methods that have both. The methods disagree on it if two put it in opposite orders, each by more than any stated margin, and it's otherwise too close to tell if one is within that margin. Signs are counted likewise. A percentage is null where the mean size is within the margin. Agreement between methods doesn't show that they're right.", "quantities": [{"quantity": "the largest rise on the whole way from the reactants to the products, any desorption included, in eV", "methods_and_checks": ["Plane-wave PAW DFT on slabs in the DFT code, with no zero-point terms. A learned potential proposed the structures, r²SCAN+rVV10 converged them, and any other method is a single point on those. For five abstractions of H from silanes and germane by H or Br atoms in the gas, whose measured activation energies are 0.03 to 0.22 eV, r²SCAN+rVV10 and HSE06-D3(BJ) gave no barrier, and CCSD(T) on r²SCAN+rVV10's paths was 67% too low, so all missed our mark. The highest step of one atom's removal didn't predict the measured activation energies of eight whole etches of Si and SiO₂, and missed our mark. Three of those, all by halogens or their atoms, had a stage for which no path to a stable product was found, and the other five were off by 0.8 eV on average (about 80%). RPBE has no dispersion term, so can put a state that dispersion binds, as it does a large adsorbed molecule, far too high. The methods' agreement is therefore also counted without it. A value “on a cluster” is a hybrid's on the slab, corrected to the named method on a cluster that is cut from it, and so isn't independent of that hybrid's."], "members": [{"member": "to *Si (a back bond)", "note": "No saddle was found. Its own record lists a doubt. A search for the etchant's first reaction there has a record of its own. Its path was found by leading the etchant in along one line, and a free one may react elsewhere first.", "r²SCAN+rVV10": 0.0}, {"member": "to *SiF (a dimer bond)", "note": "No saddle was found. Its own record lists a doubt. Its path was found by leading the etchant in along one line, and a free one may react elsewhere first.", "r²SCAN+rVV10": 0.0}]}, {"quantity": "the reaction energy, in eV", "methods_and_checks": ["Plane-wave PAW DFT on slabs in the DFT code, with no zero-point terms. A learned potential proposed the structures, r²SCAN+rVV10 converged them, and any other method is a single point on those. For five abstractions of H from silanes and germane by H or Br atoms in the gas, whose measured activation energies are 0.03 to 0.22 eV, r²SCAN+rVV10 and HSE06-D3(BJ) gave no barrier, and CCSD(T) on r²SCAN+rVV10's paths was 67% too low, so all missed our mark. The highest step of one atom's removal didn't predict the measured activation energies of eight whole etches of Si and SiO₂, and missed our mark. Three of those, all by halogens or their atoms, had a stage for which no path to a stable product was found, and the other five were off by 0.8 eV on average (about 80%). RPBE has no dispersion term, so can put a state that dispersion binds, as it does a large adsorbed molecule, far too high. The methods' agreement is therefore also counted without it. A value “on a cluster” is a hybrid's on the slab, corrected to the named method on a cluster that is cut from it, and so isn't independent of that hybrid's."], "members": [{"member": "to *Si (a back bond)", "note": "Its own record lists a doubt. A search for the etchant's first reaction there has a record of its own.", "r²SCAN+rVV10": -1.15, "CCSD(T) on a cluster": -1.02, "HSE06-D3(BJ)": -1.03, "rev-vdW-DF2": -1.23, "RPBE": -0.95, "ωB97M-V on a cluster": -1.08}, {"member": "to *SiF (a dimer bond)", "note": "Its own record lists a doubt.", "r²SCAN+rVV10": -1.46, "CCSD(T) on a cluster": -1.37, "HSE06-D3(BJ)": -1.37, "rev-vdW-DF2": -1.5, "RPBE": -1.17, "ωB97M-V": -1.41}], "agreement": {"margin": 0.03, "all methods but CCSD(T) on a cluster and RPBE and ωB97M-V on a cluster": {"on_each_member's_sign": {"agree": 2, "disagree": 0}, "on_each_pair's_order": {"agree": 1, "disagree": 0}}, "all methods": {"on_each_member's_sign": {"agree": 2, "disagree": 0}, "on_each_pair's_order": {"agree": 1, "disagree": 0}}, "HSE06-D3(BJ) against r²SCAN+rVV10": {"on_each_member's_sign": {"agree": 2, "disagree": 0}, "on_each_pair's_order": {"agree": 1, "disagree": 0}, "mean_difference": 0.105, "mean_absolute_difference_as_percent_of_the_mean_size": 8.0, "mean_absolute_difference_in_changes_between_members_as_percent_of_their_mean_size": 9.7}, "rev-vdW-DF2 against r²SCAN+rVV10": {"on_each_member's_sign": {"agree": 2, "disagree": 0}, "on_each_pair's_order": {"agree": 1, "disagree": 0}, "mean_difference": -0.06, "mean_absolute_difference_as_percent_of_the_mean_size": 4.6, "mean_absolute_difference_in_changes_between_members_as_percent_of_their_mean_size": 12.9}, "CCSD(T) on a cluster against r²SCAN+rVV10": {"on_each_member's_sign": {"agree": 2, "disagree": 0}, "on_each_pair's_order": {"agree": 1, "disagree": 0}, "mean_difference": 0.11, "mean_absolute_difference_as_percent_of_the_mean_size": 8.4, "mean_absolute_difference_in_changes_between_members_as_percent_of_their_mean_size": 12.9}, "RPBE against r²SCAN+rVV10": {"on_each_member's_sign": {"agree": 2, "disagree": 0}, "on_each_pair's_order": {"agree": 1, "disagree": 0}, "mean_difference": 0.245, "mean_absolute_difference_as_percent_of_the_mean_size": 18.8, "mean_absolute_difference_in_changes_between_members_as_percent_of_their_mean_size": 29.0}}}]}